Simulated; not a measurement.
{"formula": "SnSb2Te4", "space_group": "R-3m", "property": "dielectric response", "method": {"name": "r²SCAN perturbation theory for the field, and r²SCAN+rVV10 finite displacements for the vibrations, at 0 K", "program": "dft", "known_error": "In our tests against measurements, in r²SCAN, electronic permittivities of main-group and closed-shell compounds were typically 4% too high (65 crystals), and static ones over 40 were from 6 to 130% too high, the largest worst (8, mostly measured at room temperature)."}, "notes": ["In our tests on crystals that have gaps under 1.5 eV and no Pb or Bi, the electronic permittivity was up to 40% off.", "The indices and the reflectance, at normal incidence, hold well below the gap and above the vibrations, and the polarisability is by Clausius and Mossotti's relation. A single permittivity is a mean over directions, and the single index and the reflectance follow from the mean electronic permittivity. The principal indices are listed lowest first, and the birefringence is their spread.", "Tensors have x along a and y in the plane of a and b, and a Born tensor is that of the atom at its site's listed position, with a row for each direction of the field. An element's sites are numbered in the structure's order.", "The listed frequencies are harmonic, at Γ and transverse, with each degenerate set given once. Stability away from Γ wasn't calculated.", "The remaining notes are on the crystal's structure and ground state.", "Without spin–orbit coupling, a narrow gap in r²SCAN+rVV10 of a compound of Sb, Te, Hg or Tl can be too wide as well as too narrow.", "With spin–orbit coupling a gap in r²SCAN+rVV10 is usually too narrow, so it needn't be nearer the real one than the gap without."], "caution": "Some of these results are doubtful; see the notes after them.", "values": {"static_permittivity": 285, "electronic_permittivity": 41.1, "ionic_permittivity": 244, "refractive_index": 6.41, "principal_refractive_indices": [5.475, 6.827, 6.827], "birefringence": 1.352, "reflectance_below_the_gap": 0.533, "electronic_polarisability_Å3_per_formula_unit": 50.5, "static_permittivity_tensor": [[405, 0, 0], [0, 405, 0], [0, 0, 43.7]], "electronic_permittivity_tensor": [[46.6, 0, 0], [0, 46.6, 0], [0, 0, 30.0]], "born_charges_e": [{"site": "Sn", "mean": 6.23, "tensor": [[6.86, 0, 0], [0, 6.86, 0], [0, 0, 4.97]]}, {"site": "Sb", "mean": 7.89, "tensor": [[9.99, 0, 0], [0, 9.99, 0], [0, 0, 3.69]]}, {"site": "Te1", "mean": -4.72, "tensor": [[-6.46, 0, 0], [0, -6.46, 0], [0, 0, -1.23]]}, {"site": "Te2", "mean": -6.29, "tensor": [[-6.96, 0, 0], [0, -6.96, 0], [0, 0, -4.95]]}], "infrared_active_frequencies_cm-1": [45, 61, 83, 108, 118, 159], "permittivity_that_each_adds": [238, 0.53, 0.72, 0.39, 3.67, 0.17], "other_optical_frequencies_cm-1": [34, 51, 99, 106, 113, 166], "highest_polar_longitudinal_frequency_cm-1": 162}, "measured": ["Measured: highest zone-centre phonon 160.9 cm⁻¹ (Raman scattering).", "Measured: highest zone-centre phonon 162.4 cm⁻¹ (rhombohedral septuple-layer, single crystal, 300 K, Raman)."], "structure": {"cell": {"a": 4.337, "c": 41.917}, "sites": [["Sn", "3a", 0, 0, 0], ["Sb", "6c", 0, 0, 0.4254], ["Te", "6c", 0, 0, 0.1317], ["Te", "6c", 0, 0, 0.2884]], "relaxed_in": "r²SCAN+rVV10", "starting_structure": "a calculated one from the Materials Project"}, "ground_state": {"method": "r²SCAN+rVV10", "program": "dft", "energy_above_hull_meV_per_atom": 1, "magnetic_order": "none"}, "notes_on_the_results": {"notes": ["The least direct gap is only 0.35 eV in r²SCAN, whose gaps are usually too narrow, so the electronic permittivity and the figures that follow from it may be too large. In our tests r²SCAN's ε∞ was 7% above measurement in GaAs, but 29% in Cu₂O, whose band edge has d states.", "Of the 244 that the ions add to the mean permittivity, 238 comes from the vibration at 45 cm⁻¹ (kinetic energy 47% Sb, 42% Te and 11% Sn). The polar vibrations' mean frequency, weighted by what each adds and taken over inverse squares, is 46 cm⁻¹.", "The lowest optical vibration's kinetic energy is 59% Sb and 41% Te, and the highest one's 62% Sb and 38% Te.", "Spin–orbit coupling closes the gap in r²SCAN+rVV10, so these values, which leave it out, may be far off.", "The structure's symmetry forbids piezoelectricity."]}, "run_times": {"this_property": ["r²SCAN+rVV10 finite-difference Γ-point phonons with their ground state, 2 runs (7 atoms): 40 s (196 k-points) and 1.8 min (784 k-points) on 16 vCPUs.", "r²SCAN DFPT permittivity and Born charges with their ground state (7 atoms, 196 k-points, 1,323-point k-mesh for the density and further k-points of its own for the field's response): 3.8 min on 16 vCPUs (AMD EPYC).", "Together these used 99 vCPU-minutes."]}}